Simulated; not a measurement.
{"step": "SiH2F2* → SiHF2* + H*", "face": "δ-Ni₂Si(100)", "about": "Part of a network of reactions for the thermal atomic layer deposition of Ni2Si on itself. The slab was cut from the crystal at rev-vdW-DF2's lattice (a = 5.016, b = 3.715, c = 7.040 Å), and is 6.9 Å thick, with its lowest 44% of atoms held and Ni outermost. In rev-vdW-DF2 it had the lowest surface energy, by only 1 to 3%, of 57 endings of 9 low-index faces that aren't polar, each in its smallest cell, at chemical potentials midway between those of the film's equilibria with its two neighbouring solids. In rev-vdW-DF2's tests of this slab with Cl, CO and an adatom, a finer k-mesh than the energies' moved an energy of adsorption by up to 0.007 eV (0.5%), a wider cell (where the site was the same) by 0.009 eV (0.7%), and more held layers by 0.07 eV (5.0%), where the percentages are of those energies' mean size. The film is taken to be this form of the crystal, though it may grow in another, or be amorphous.", "method": "Plane-wave PAW DFT in our DFT code. rev-vdW-DF2 made the structures and vibrations, from starts that learned potentials proposed, and r²SCAN+rVV10, optB88-vdW and RPBE are single points on those structures. optB88-vdW is close kin to rev-vdW-DF2, so their agreement shows little, and RPBE has no dispersion, so it binds large fragments too weakly. A star marks what is adsorbed. Each fragment is alone in its cell on a clean face, where a film that grows is crowded and rough. Energies are electronic, with no zero-point energy unless they say so. The slab is Ni48Si24, with its lowest 32 atoms held, in a cell of 1.05 nm² by 22.5 Å, with a dipole correction. Its k-mesh is 2×2 shifted for structures and 3×3 for energies, which are extrapolated from a Gaussian smearing of 0.2 eV. Each energy had a search for lower electronic states. rev-vdW-DF2's also tested for a magnet, and the other methods have spin only where it found one. Wavenumbers are with the slab held still, so by the reduced mass the stretch of a bond to one of its atoms is too low, by up to about half where that atom is much the lighter. Reactants and products are each at their lowest found, and apart, from runs that aren't among those timed here. For a metal complex that any cycle doses, a whole silane, H2, O2, O3 and N2O, that is only among the forms in which it lands from the gas. Free molecules and solids were relaxed in rev-vdW-DF2 too, in cells and meshes of their own, and each method has one cutoff for them and the slab. Atoms count as bonded within 1.22 times the sum of their covalent radii plus 0.1 Å, and hollows of different stacking aren't told apart.", "search": "The learned potential PET-MAD began 18 scans and 40 guesses with the bonds half made, and refined the lowest, which it also tried at 24 other places. Another learned potential climbed from 32 copies of the lowest tops. DFT tried 3 of the lowest paths, and a lower one may exist. Moves between sites and conformers are taken to be faster than the step. One calculator jumped between all these structures, which is the likely cause of any warning on its trajectory's energy.", "known_errors": ["Against 15 barriers of small molecules on Ru, Rh, Ir and NiAl, derived from measurements (three are those of functionals that match molecular beams, one of them RPBE), the mean absolute error was 0.41 eV (46% of the mean size) in rev-vdW-DF2, 0.50 (55%) in r²SCAN+rVV10, 0.35 (39%) in optB88-vdW and 0.16 (18%) in RPBE. On average rev-vdW-DF2 put the 7 from the gas 0.56 eV (77%) too low, the 5 splittings on the surface 0.29 eV (31%) too low and the 3 recombinations 0.28 eV (22%) too high. In rev-vdW-DF2, 29 differences between them of over 0.2 eV (0.87 on average) were 58% off, and 86% had the right sign. So rev-vdW-DF2 missed our pass mark (0.2 eV and 25%, with differences under 50% off and 85% right in sign). RPBE met it. Trends between faces are barely tested. No measured case had a halogen, a precursor or a large ligand, or was on Mo or a silicide.", "A random 162 steps were searched again on PET-MAD alone, about three times as hard and from another seed. In rev-vdW-DF2 its top was over 0.1 eV lower (about 14% of a typical barrier) in 24, and that much higher in 11. Only 10 of the lower ones were converged saddles that lead to the products, and those were at most 0.5 eV lower.", "As a test of the program alone, VASP made r²SCAN+rVV10 single points on the same structures for 1099 steps of smaller fragments without spin. Its barriers differed from our DFT code's by a mean 0.004 eV (0.6% of their mean size), and by at most 0.03."], "outcome": "The top is a saddle that was converged on DFT's forces, with a negative curvature along its mode. DFT relaxations from its two sides gave the structures before and after it. Those could stop at 0.05 eV/Å, so either may be a shelf and no true minimum.", "top_above_the_reactants_eV": {"rev-vdW-DF2": 0.12, "r²SCAN+rVV10": 0.16, "optB88-vdW": 0.11, "RPBE": 0.03, "range": "0.13 eV, 124% of their mean size (0.05 eV without RPBE)"}, "top_above_the_free_molecule_eV": {"rev-vdW-DF2": -1.65, "r²SCAN+rVV10": -1.97, "optB88-vdW": -1.52, "RPBE": -1.12, "range": "0.85 eV, 54% of their mean size (0.45 eV without RPBE)", "signs": "agree"}, "reaction_energy_eV": {"rev-vdW-DF2": 0.05, "r²SCAN+rVV10": 0.1, "optB88-vdW": 0.07, "RPBE": -0.01, "range": "0.11 eV, of values near zero (0.05 eV without RPBE)", "signs": "too near zero to tell"}, "rates": {"about": "By transition-state theory, at kT/h over the highest in free energy of the top and the two sides, with no tunnelling, diffusion or count of equivalent paths. Where two fragments meet, a constant is per site, and is to be multiplied by both coverages. The adsorbate's atoms vibrate harmonically on a rigid slab, with imaginary modes and those under 50 cm⁻¹ raised to that, which understates the entropy of what is loosely bound.", "°C": [200, 300, 400], "forward": {"rev-vdW-DF2_zero_point_change_to_the_top_eV": -0.05, "rev-vdW-DF2_prefactor_over_the_top_at_300_°C_per_s": "7.8e+12", "log10_rate_constant_per_s": {"rev-vdW-DF2": [12.1, 12.3, 12.4], "r²SCAN+rVV10": [11.7, 12.0, 12.1], "optB88-vdW": [12.2, 12.4, 12.5], "RPBE": [13.0, 13.1, 13.1], "range": [1.3, 1.1, 1.0], "range_without_RPBE": [0.5, 0.4, 0.4]}}, "backward": {"rev-vdW-DF2_zero_point_change_to_the_top_eV": -0.02, "rev-vdW-DF2_prefactor_over_the_top_at_300_°C_per_s": "5.2e+12", "log10_rate_constant_per_s": {"rev-vdW-DF2": [12.1, 12.2, 12.3], "r²SCAN+rVV10": [12.2, 12.3, 12.4], "optB88-vdW": [12.4, 12.5, 12.5], "RPBE": [12.4, 12.6, 12.6], "range": [0.3, 0.4, 0.3], "range_without_RPBE": [0.3, 0.3, 0.2]}}, "from_the_gas": {"about": "Of an ideal gas that is trapped at every collision, and then either leaves or takes this step, on 15 sites a nm².", "collisions_per_site_and_s_at_10_Pa": [9800.0, 8900.0, 8200.0], "log10_chance_per_collision": {"rev-vdW-DF2": [0.0, 0.0, 0.0], "r²SCAN+rVV10": [0.0, 0.0, 0.0], "optB88-vdW": [0.0, 0.0, 0.0], "RPBE": [0.0, 0.0, 0.0], "range": [0.0, 0.0, 0.0], "range_without_RPBE": [0.0, 0.0, 0.0]}}}, "in_rev-vdW-DF2": {"apart": {"SiH2F2*": "Si to 2 Ni; H to 1 Ni (×2)", "SiHF2*": "Si to 2 Ni; H to 1 Ni", "H*": "H to 2 Ni"}, "along_the_path": {"before": {"eV_against_the_top_on_the_structures_mesh": -0.02, "parting_Si2–H4_Å": 1.79, "bonded": "Si to 2 Ni; H to 1 Ni (×2)"}, "top": {"eV_against_the_top_on_the_structures_mesh": 0.0, "parting_Si2–H4_Å": 2.09, "bonded": "Si to 2 Ni; H to 1 Ni (×2)"}, "after": {"eV_against_the_top_on_the_structures_mesh": -0.01, "parting_Si2–H4_Å": 2.37, "bonded": "Si to 2 Ni; H to 1 Ni; H to 1 Ni and 1 Si"}}, "at_the_top": {"bonds_to_the_slab_Å": {"Si2–Ni(s)": [2.22, 2.23], "H3–Ni(s)": [1.58], "H4–Ni(s)": [1.53]}, "own_bonds_Å": {"F1–Si2": 1.6, "Si2–H3": 1.71, "Si2–F5": 1.6}, "bader_charge_e": -0.05, "bader_charges_e": {"F1": -0.85, "Si2": 2.31, "H3": -0.44, "H4": -0.22, "F5": -0.85}, "work_function_eV": {"clean": 4.95, "with_it": 5.37}, "d_band_centre_of_the_bonded_atoms_when_clean_eV": -1.48, "largest_move_of_a_slab_atom_Å": 0.42, "wavenumbers_cm-1": "316i 44 115 119 177 200 332 368 466 536 828 876 1056 1626 1738", "structure_Å": "F1 0.00 0.00 2.65; Si2 -1.11 0.69 1.72; H3 -2.29 -0.55 1.68; H4 0.21 2.11 0.94; F5 -1.85 1.74 2.68; Ni(s) -0.43 1.44 -0.27; Ni(s) -2.18 -0.41 0.11"}}, "doubts": ["Some of these results are doubtful; see the notes after them."], "notes_on_the_results": {"doubts": ["On PET-MAD the molecule broke as it landed in 31 of 112 tries, so it probably also has a faster way to split than this one."]}, "run_times": ["a search for a fragment's poses with the learned potential PET-MAD (77 atoms): 1,851 s on 16 vCPUs (Intel Xeon).", "a search for a step's saddles with the learned potential PET-MAD (77 atoms): 1,345 s on 16 vCPUs (Intel Xeon).", "rev-vdW-DF2 search for a saddle and its ends in our DFT code, with the learned potential PET-MAD choosing the steps (77 atoms): 422 s on 16 vCPUs (AMD EPYC).", "rev-vdW-DF2 relaxation of a slab in our DFT code (72 atoms): 23 s on 16 vCPUs (AMD EPYC).", "rev-vdW-DF2 single point on a slab in our DFT code, with a search for lower electronic states, 3 runs (72 to 77 atoms): 21 to 322 s each on 16 vCPUs (AMD EPYC).", "r²SCAN+rVV10 single point on a slab in our DFT code, with a search for lower electronic states, 2 runs (72 to 77 atoms): 89 to 316 s each on 16 vCPUs (AMD EPYC).", "optB88-vdW single point on a slab in our DFT code, with a search for lower electronic states, 2 runs (72 to 77 atoms): 32 to 40 s each on 16 vCPUs (AMD EPYC).", "RPBE single point on a slab in our DFT code, with a search for lower electronic states, 2 runs (72 to 77 atoms): 26 to 119 s each on 16 vCPUs (AMD EPYC, Intel Xeon).", "searches for saddles and their ends with a learned potential, and not DFT (77 atoms): 12 s on one shared H100.", "rev-vdW-DF2 force constants of an adsorbate by finite differences in our DFT code (77 atoms): 325 s on 16 vCPUs (AMD EPYC)."]}